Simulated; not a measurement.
{"formula": "AgAsSe3F6", "space_group": "C2/m", "property": "Seebeck coefficient against doping and temperature", "of": {"carriers": "electrons"}, "method": {"name": "Boltzmann equation at a constant relaxation time, on HSE06's bands with spin–orbit coupling, as our own script fitted them to its levels and r²SCAN's", "program": "The DFT code and BoltzTraP2 26.3.1", "known_error": "In our only tests with gaps over 1 eV in r²SCAN, on three oxides and TiCoSb, whose gaps reach 2.2 eV, it fell short of all 14 measured coefficients, typically by a third."}, "notes": ["BoltzTraP2 interpolated the bands from 146 k-points that symmetry leaves distinct, and misses further points near the edges by about 1 meV.", "Each mass is that of one parabolic band with as many electrons and the same conductivity or Seebeck coefficient.", "The values without an axis are for grains of all orientations side by side. In so low a symmetry the axes are the conductivity's principal ones, which are found anew at each doping and temperature.", "While one sign of carrier conducts, the coefficient depends on how the relaxation time changes with energy, and not on its length. The second set of values has scattering in proportion to the density of states, which in doped crystals missed measurements by more, nearly always falling short, and sometimes had the wrong sign.", "The highest power factor is sought among the dopings of 10¹⁷ to 10²¹ per cm³ that give the coefficient the carriers' own sign, and leave the Fermi level within 0.5 eV of the gap.", "Doping only moves the Fermi level in the static crystal's bands, which is crude at 10²¹ per cm³. Phonon drag and polarons are left out, and whether the crystal can be so doped or so heated isn't calculated.", "The remaining notes are on the crystal's structure and ground state.", "r²SCAN+rVV10 puts Cu's and Ag's filled d levels too high, so such a compound's gap is typically 1 to 2 eV too narrow, and can close."], "structure": {"cell": {"a": 9.196, "b": 15.287, "c": 5.228, "beta": 92.59}, "sites": [["Ag", "2a", 0, 0, 0], ["Ag", "2d", 0, 0.5, 0.5], ["As", "4g", 0, 0.3244, 0], ["Se", "4i", 0.2249, 0, 0.6195], ["Se", "8j", 0.1099, 0.1184, 0.3949], ["F", "8j", 0.099, 0.3278, 0.2906], ["F", "8j", 0.1123, 0.2445, 0.8837], ["F", "8j", 0.1148, 0.4066, 0.887]], "relaxed_in": "r²SCAN+rVV10", "starting_structure": "a measured one from the Crystallography Open Database"}, "values": {"net_doping_per_cm3": [1e+18, 1e+19, 1e+20, 1e+21], "seebeck_coefficient_microvolt_per_K": {"300 K": [-577, -380, -191, -57], "600 K": [-669, -471, -276, -104], "900 K": [-722, -524, -327, -142]}, "seebeck_coefficient_with_scattering_by_density_of_states_microvolt_per_K": {"300 K": [-520, -324, -140, 7], "600 K": [-608, -410, -215, -41], "900 K": [-664, -466, -269, -87]}, "seebeck_coefficient_by_axis_microvolt_per_K": {"best conducting": {"300 K": [-583, -385, -195, -53], "600 K": [-671, -473, -278, -106], "900 K": [-727, -529, -332, -149]}, "second": {"300 K": [-580, -382, -192, -55], "600 K": [-666, -467, -272, -94], "900 K": [-711, -512, -315, -124]}, "third": {"300 K": [-562, -364, -179, -67], "600 K": [-670, -472, -279, -118], "900 K": [-734, -536, -340, -161]}}, "conductivity_over_relaxation_time_1e18_per_ohm_m_s": {"300 K": [0.019, 0.19, 1.8, 11], "600 K": [0.013, 0.13, 1.2, 8.8], "900 K": [0.0092, 0.091, 0.89, 6.9]}, "conductivity_over_relaxation_time_by_axis_1e18_per_ohm_m_s": {"best conducting": {"300 K": [0.023, 0.22, 2.2, 14], "600 K": [0.016, 0.16, 1.6, 11], "900 K": [0.012, 0.12, 1.1, 8.9]}, "second": {"300 K": [0.022, 0.22, 2.1, 14], "600 K": [0.015, 0.15, 1.5, 10], "900 K": [0.01, 0.1, 1.0, 7.5]}, "third": {"300 K": [0.012, 0.11, 1.0, 6.5], "600 K": [0.0076, 0.076, 0.72, 5.2], "900 K": [0.0055, 0.055, 0.53, 4.3]}}, "fermi_level_above_the_conduction_band_bottom_eV": {"300 K": [-0.11, -0.05, 0.02, 0.14], "600 K": [-0.29, -0.17, -0.04, 0.11], "900 K": [-0.5, -0.32, -0.13, 0.07]}, "conductivity_mass_in_electron_masses": {"300 K": [1.5, 1.5, 1.6, 2.5], "600 K": [2.2, 2.2, 2.3, 3.2], "900 K": [3.1, 3.1, 3.2, 4.1]}, "seebeck_mass_in_electron_masses": {"300 K": [1.9, 1.9, 1.9, 1.9], "600 K": [1.9, 1.9, 1.9, 1.9], "900 K": [2.0, 2.0, 2.0, 1.9]}, "highest_power_factor_over_relaxation_time_1e10_W_per_m_K2_s": {"300 K": 6.6, "600 K": 12, "900 K": 15}, "doping_at_that_power_factor_per_cm3": {"300 K": 2e+20, "600 K": 4e+20, "900 K": 6e+20}, "seebeck_coefficient_at_that_power_factor_microvolt_per_K": {"300 K": -160, "600 K": -176, "900 K": -183}, "gap_of_these_bands_eV": 2.71}, "ground_state": {"method": "r²SCAN+rVV10", "program": "dft", "energy_above_hull_meV_per_atom": 0, "magnetic_order": "none"}, "notes_on_the_results": {"notes": ["The bands are r²SCAN's, corrected by a fit to HSE06's own levels at 36 k-points. Near the edges the fit misses a point that is left out of it by about 3 meV, on average.", "The bands have a gap of 2.71 eV, against a gap of 1.89 eV in r²SCAN with spin–orbit coupling.", "Within 0.3 eV of their bottom, the conduction bands have minima at a point near k = (0.19, 0.98, −0.11) (2 valleys), at the zone-boundary point k = (0, 0, 0.5) (one valley, 0.14 eV higher) and at a point near k = (0.62, 0, 0.07) (2 valleys, 0.20 eV higher). Here k is in the reciprocal axes of the conventional cell. Valleys with a barrier of under 15 meV between them count as one."]}, "run_times": {"this_property": ["r²SCAN single point (22 atoms, 36 k-points): 12 s on 4 vCPUs (AMD EPYC).", "r²SCAN single point (22 atoms, 120 k-points): 12 s on 16 vCPUs (AMD EPYC).", "r²SCAN single point with band energies (22 atoms, 36 k-points, bands at 64 k-points): 11 s on 16 vCPUs (AMD EPYC).", "r²SCAN single point with band energies, 2 runs (22 atoms, 36 k-points): 15 s (bands at 6 k-points) and 15 s (bands at 10 k-points) on 4 vCPUs (AMD EPYC).", "r²SCAN+SOC single point with band energies, 5 runs (22 atoms, 36 k-points): from 23 s (bands at 6 k-points) to 51 s (bands at 45 k-points) on 16 vCPUs (AMD EPYC), summing to 3.4 min.", "Gaussian-process model of a hybrid's correction to the bands, 3 runs: 1 to 2 s each on 4 vCPUs (AMD EPYC), summing to 5 s.", "HSE06+SOC single point with band energies, 5 runs (22 atoms, 12 k-points, bands at 6 k-points, light settings): 86 s to 1.7 min each on 32 vCPUs (AMD EPYC), summing to 7.5 min.", "BoltzTraP2, band interpolation and Boltzmann transport (22 atoms, 11 bands, 146 irreducible k-points): 3 s on 4 vCPUs (AMD EPYC).", "BoltzTraP2, band interpolation and search for valleys (22 atoms, 11 bands, 146 irreducible k-points): 3 s on 4 vCPUs (AMD EPYC).", "Together these used 5.1 vCPU-hours."]}}